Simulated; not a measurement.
{"formula": "Sc3Fe2Zn", "space_group": "P4/mmm", "property": "electric field gradients and quadrupole couplings", "method": {"name": "r²SCAN", "program": "dft", "known_error": "In our tests on 74 crystals, none a known magnet or with a U, 83 quadrupole couplings lay typically 10% from the measured ones, but small ones can be far off, and in four salts with nearly degenerate d orbitals Fe's Mössbauer splittings were mostly 1.6 to 3 times too large."}, "notes": ["The gradients are for atoms at rest. Vzz is the tensor's principal value of largest size. A coupling is the size of eQVzz/h, for the isotope's tabulated quadrupole moment Q (Stone, IAEA, INDC(NDS)-0833, 2021). A site's number counts its element's sites in the structure's order.", "The gradients are those of the magnetic state, whose order, uneven filling of the orbitals or slight distortion can give a site a gradient or an asymmetry that the structure's symmetry forbids. Where it makes a site's atoms differ, the largest is given. An NQR line leaves out the hyperfine field of that order, which would split it.", "The remaining notes are on the crystal's structure and ground state.", "r²SCAN puts the magnetic metals Cr, Fe and Co too low in energy beside many of their compounds, so one that has been made can seem unstable, most of all where that element is among its competing phases.", "r²SCAN can give a metal moments that are too large, or that the real one lacks, and can choose the wrong order."], "caution": "Some of these results are doubtful; see the notes after them.", "values": {"sites": {"Sc1": {"Vzz_1e21_V_per_m2": 4.29, "asymmetry": 0.0, "Vzz_axis": "along c (towards a neighbouring Sc)", "isotope": "45Sc", "quadrupole_coupling_size_MHz": 22.8, "highest_NQR_line_MHz": 4.9}, "Sc2": {"Vzz_1e21_V_per_m2": 0.08, "asymmetry": 0.0, "Vzz_axis": "along c (towards a neighbouring Sc)", "isotope": "45Sc", "quadrupole_coupling_size_MHz": 0.441, "highest_NQR_line_MHz": 0.095}, "Fe": {"Vzz_1e21_V_per_m2": 2.94, "asymmetry": 0.0}, "Zn": {"Vzz_1e21_V_per_m2": -0.43, "asymmetry": 0.0, "isotope": "67Zn", "quadrupole_coupling_size_MHz": 1.27, "highest_NQR_line_MHz": 0.381}}}, "structure": {"cell": {"a": 3.348, "c": 9.393}, "sites": [["Sc", "1a", 0, 0, 0], ["Sc", "2g", 0, 0, 0.3201], ["Fe", "2h", 0.5, 0.5, 0.1417], ["Zn", "1d", 0.5, 0.5, 0.5]], "relaxed_in": "r²SCAN", "starting_structure": "a calculated one from the Alexandria database"}, "ground_state": {"method": "r²SCAN", "program": "dft", "energy_above_hull_meV_per_atom": 130, "magnetic_order": "ferromagnetic", "kind_of_order_is_decided_in_this_method": false}, "notes_on_the_results": {"notes": ["At Sc2, a coarser mesh of k-points changes the gradient by 11%.", "At Fe and Zn, a coarser mesh of k-points may change the gradient by up to a quarter, or by 0.04 × 10²¹ V/m² where it is small.", "The remaining notes are on the crystal's structure and ground state.", "The magnetic order is undecided, since the lowest states are too close to rank with confidence."]}, "run_times": {"this_property": ["r²SCAN single point with electric field gradients, 2 runs (6 atoms, spin-polarised): 43 s (1,800 k-points) and 85 s (3,468 k-points) on 16 vCPUs (Intel Xeon)."]}}